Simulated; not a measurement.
{"formula": "HgGeS", "space_group": "Pmmn", "property": "surface energy and work function", "of": {"face": "(0 0 1)", "termination": "Hg, with GeS at 2.64 Å beneath it as cut"}, "method": {"name": "r²SCAN+rVV10 on a slab", "program": "dft"}, "notes": ["The cut breaks 21.2 Hg–Hg (3.27 Å) bonds per nm², for the two new faces together.", "The slab is bare and stoichiometric. A learned potential (PET-OMat) chose its cut and starting positions, from which r²SCAN+rVV10 relaxed it, with its middle held.", "The values leave out spin–orbit coupling."], "caution": "Some of these results are doubtful; see the notes after them.", "values": {"surface_energy_J_per_m2": null, "work_function_eV": null}, "structure": {"origin_choice": 2, "cell": {"a": 3.516, "b": 5.369, "c": 7.551}, "sites": [["Hg", "2a", 0.25, 0.25, 0.0412], ["Ge", "2b", 0.25, 0.75, 0.6125], ["S", "2a", 0.25, 0.25, 0.6069]], "relaxed_in": "r²SCAN+rVV10", "starting_structure": "a calculated one from the Alexandria database", "slab": {"atoms": 12, "thickness_A": 15.1, "surface_cell": {"a": 3.52, "b": 5.37, "gamma": 90.0}}}, "ground_state": {"method": "r²SCAN+rVV10", "program": "dft", "energy_above_hull_meV_per_atom": 83, "magnetic_order": "none"}, "notes_on_the_results": {"notes": ["More than 3.5 Å below the face, neighbouring atoms move 1.2 Å against each other as the slab relaxes, so it may no longer be a piece of this crystal. So its figures are unreliable, and none is given as a value.", "The remaining notes are on the crystal's structure and ground state.", "The crystal's relaxation began in space group P2_1/m with 6 atoms in the primitive cell, and ended within 0.03 Å of the higher symmetry of space group Pmmn."], "on_the_method": {"known_error": "None applies, since it gives no value."}}, "run_times": {"this_property": ["The learned potential PET-OMat, first guess at the structure, which DFT may not use (6 atoms): 8 s on 4 vCPUs (Intel Xeon).", "The learned potential PET-OMat, screening and relaxations of candidate slabs, 3 runs (at most 112 atoms): from 46 s (1 face) to 3.1 min (12 faces) on 16 vCPUs, summing to 5.0 min.", "r²SCAN+rVV10 relaxation in a fixed cell (12 atoms, 77 k-points, cell with vacuum, 4 steps): 48 s on 4 vCPUs (Intel Xeon 6975P-C).", "r²SCAN+rVV10 relaxation in a fixed cell, 2 runs (cell with vacuum): 32 s (30 atoms, 33 k-points, 6 steps) and 2.8 min (24 atoms, 44 k-points, 11 steps) on 16 vCPUs (AMD EPYC).", "r²SCAN+rVV10 single point, 3 runs: from 24 s (6 atoms, 1,584 k-points) to 2.5 min (12 atoms, 176 k-points, cell with vacuum) on 4 vCPUs, summing to 3.4 min.", "r²SCAN+rVV10 single point, 4 runs: from 16 s (6 atoms, 1,856 k-points) to 70 s (12 atoms, 864 k-points) on 16 vCPUs, summing to 3.3 min.", "r²SCAN+rVV10 single point with band energies (12 atoms, 176 k-points, bands at 37 k-points, cell with vacuum): 95 s on 4 vCPUs (Intel Xeon 6975P-C).", "r²SCAN+rVV10 relaxation in a fixed cell, 3 runs (cell with vacuum): from 41 s (12 atoms, 77 k-points, 12 steps) to 4.7 min (30 atoms, 33 k-points, 7 steps) on 16 vCPUs (Intel Xeon), summing to 6.3 min.", "r²SCAN+rVV10 single point, 3 runs (cell with vacuum): from 24 s (12 atoms, 176 k-points) to 84 s (30 atoms, 64 k-points) on 16 vCPUs (Intel Xeon), summing to 2.9 min.", "r²SCAN+rVV10 single point with band energies, 3 runs (30 atoms, bands at 23 k-points, cell with vacuum): from 81 s (64 k-points) to 2.1 min (80 k-points) on 16 vCPUs (Intel Xeon), summing to 5.0 min.", "Together these used 7.2 vCPU-hours.", "These runs were for 6 cuts of its faces together."]}}